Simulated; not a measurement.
{"formula": "CeUPu2N4", "space_group": "P2/m", "property": "relaxed structure and formation energy", "method": {"name": "r²SCAN", "program": "dft", "known_error": "On compounds of Pa to Cm in our tests, with or without rVV10, it missed over 50 measured formation enthalpies by 0.07 to 0.08 eV per atom and 147 volumes by 2.2% on average."}, "notes": ["A learned potential took the relaxation's first steps, and DFT finished it. No distortion of lower symmetry was looked for, except any that an order of spins or orbitals brings, so the crystal may be unstable against one.", "The values with spin–orbit coupling rest on a further run, with no atom moved and the spins started along c. All the others leave it out. With Pa to Cm we haven't tested the coupling's effect on the formation energy against measurement, and it can differ much between functionals and between programs.", "The hull is built from a list of measured and predicted phases of these elements, in the same method. Most of those were relaxed by a learned potential and then loosely by DFT, which in a few left the potential's cell as it was.", "In our tests the cohesive energies of Th to Cm missed by up to 1 eV per atom.", "The density takes Pu's mass number as 244.", "The states at the Fermi level are averaged over about 0.1 eV.", "A label such as Pu1 counts that element's sites, in the structure's order.", "Our list of phases has no other structure of this formula, so none was compared.", "r²SCAN leaves the 4f electron of trivalent Ce at the Fermi level, which can make an insulator a metal. A partly filled 4f shell has several states in r²SCAN, and a calculation can end in one that is up to 0.1 eV per atom above the lowest.", "A partly filled 5f shell has several states in r²SCAN, and a calculation can end in one that is up to 0.1 eV per atom above the lowest, with another gap and another ranking of the magnetic orders. In our tests, r²SCAN's volumes for metals with moments on uranium, plutonium or americium ran from 6% too small to 15% too large. In our tests against measurement, r²SCAN bound U₂N₃ too strongly, by 0.12 to 0.15 eV per atom, though it had UN's formation energy right.", "The moments on uranium and plutonium are the spins alone, without the orbital moment, which opposes the spin and is usually as large or larger. The real moments on uranium and plutonium, and their order, may be quite different, and in many such metals they vanish. With five 5f electrons plutonium's real moment is about 1 μB at most, and with six it is zero, so a larger spin here doesn't mean a larger real moment.", "Uranium and plutonium have no stable isotopes, so this crystal is radioactive.", "r²SCAN can give a metal moments that are too large, or that the real one lacks, and can choose the wrong order.", "The moment on Ce is the spin alone, without the orbital moment, which opposes the spin and is usually larger."], "caution": "Some of these results are doubtful; see the notes after them.", "structure": {"cell": {"a": 6.1, "b": 3.51, "c": 6.071, "beta": 109.11}, "sites": [["Ce", "1a", 0, 0, 0], ["U", "1f", 0, 0.5, 0.5], ["Pu", "1e", 0.5, 0.5, 0], ["Pu", "1g", 0.5, 0, 0.5], ["N", "2m", 0.23, 0, 0.7296], ["N", "2n", 0.2364, 0.5, 0.2646]], "relaxed_in": "r²SCAN", "before_relaxation": {"source": "a calculated one from the Alexandria database", "space_group": "P2/m", "cell": {"a": 6.013, "b": 3.498, "c": 6.074, "beta": 109.82}, "sites": [["Ce", "1a", 0, 0, 0], ["U", "1f", 0, 0.5, 0.5], ["Pu", "1e", 0.5, 0.5, 0], ["Pu", "1g", 0.5, 0, 0.5], ["N", "2m", 0.2326, 0, 0.7271], ["N", "2n", 0.244, 0.5, 0.2718]]}}, "values": {"formation_energy_eV_per_atom": -1.618, "energy_above_hull_meV_per_atom": 0, "cohesive_energy_eV_per_atom": 6.0, "band_gap_eV": 0.0, "states_at_fermi_level_per_eV_per_atom": 0.47, "unenhanced_sommerfeld_coefficient_mJ_per_K2_per_mol_of_atoms": 1.1, "density_g_per_cm3": 12.47, "volume_Å3_per_atom": 15.35, "magnetic_order": "ferrimagnetic", "kind_of_order_is_decided_in_this_method": true, "net_moment_μB_per_formula_unit": 9.52, "formation_energy_with_spin_orbit_eV_per_atom": -1.641, "band_gap_with_spin_orbit_eV": 0.0, "states_at_fermi_level_with_spin_orbit_per_eV_per_atom": 0.61, "dimensions_of_bonding": 3, "is_polar": false, "nearest_neighbours_Å": {"U–N": 2.34, "Ce–N": 2.48, "Pu–N": 2.48}, "neighbours": {"Ce": "6 N (2 at 2.48 and 4 at 2.49 Å), 4 U at 3.51 Å, 2 Ce at 3.51 Å and 6 Pu (4 at 3.52 and 2 at 3.53 Å) [CeN₆ octahedron, angles 85 to 95°]", "U": "6 N (2 at 2.34 and 4 at 2.39 Å), 4 Ce at 3.51 Å, 2 U at 3.51 Å and 6 Pu (4 at 3.52 and 2 at 3.53 Å) [UN₆ octahedron, angles 85 to 95°]", "Pu1": "6 N (4 at 2.59 and 2 at 2.62 Å), 6 Pu at 3.51 Å, 4 Ce at 3.52 Å and 2 U at 3.53 Å [PuN₆ octahedron, angles 85 to 95°]", "Pu2": "6 N (2 at 2.48 and 4 at 2.49 Å), 6 Pu at 3.51 Å, 4 U at 3.52 Å and 2 Ce at 3.53 Å [PuN₆ octahedron, angles 84 to 96°]", "N1": "2 U at 2.39 Å, 3 Pu (1 at 2.48 and 2 at 2.59 Å) and 1 Ce at 2.48 Å", "N2": "1 U at 2.34 Å, 3 Pu (2 at 2.49 and 1 at 2.62 Å) and 2 Ce at 2.49 Å"}, "lowest_mixture_of_other_formulas": [{"formula": "UPu3N4", "space_group": "P2/c", "share_of_atoms": 0.6, "formation_energy_eV_per_atom": -1.581, "structure_is_from": "Alexandria"}, {"formula": "Ce5UN6", "space_group": "C2/m", "share_of_atoms": 0.3, "formation_energy_eV_per_atom": -1.694, "structure_is_from": "Alexandria"}, {"formula": "UPuN2", "space_group": "R-3m", "share_of_atoms": 0.1, "formation_energy_eV_per_atom": -1.571, "structure_is_from": "the Materials Project"}], "energy_above_that_mixture_meV_per_atom": -4}, "notes_on_the_results": {"notes": ["Through its 6 N, Ce shares edges with 2 Ce, 4 U and 6 Pu, and corners with 6 Pu. Through its 6 N, U shares edges with 4 Ce, 2 U and 6 Pu, and corners with 6 Pu. Through its 6 N, Pu1 shares edges with 4 Ce, 2 U and 6 Pu, and corners with 6 U. Through its 6 N, Pu2 shares edges with 2 Ce, 4 U and 6 Pu, and corners with 6 Ce.", "The formation energy is relative to fcc Ce, α-U, distorted δ-Pu (not its usual form, antiferromagnetic in r²SCAN, unlike the real metal) and N₂ molecules.", "DFT can miss strong correlation in the 5f bands of uranium and plutonium, so the real states at the Fermi level may be quite different."]}, "run_times": {"relaxation_and_ground_state": ["The learned potential PET-OMat, first guess at the structure, which DFT may not use (8 atoms): 11 s on 4 vCPUs (AMD EPYC).", "r²SCAN single point, 10 runs (8 atoms, spin-polarised): from 1.8 min (80 k-points) to 4.3 min (250 k-points, light settings) on 4 vCPUs (Intel Xeon), summing to 27 min.", "r²SCAN single point, 15 runs (spin-polarised): from 55 s (16 atoms, 5×5×5 k-mesh, light settings) to 11 min (16 atoms, 336 k-points) on 16 vCPUs (Intel Xeon), summing to 55 min.", "r²SCAN relaxation, 3 runs (spin-polarised): from 3.0 min (8 atoms, 324 k-points, 6 steps) to 18 min (16 atoms, 162 k-points, 8 steps) on 16 vCPUs (Intel Xeon), summing to 25 min.", "r²SCAN single point with band energies (8 atoms, 672 k-points, bands at 514 k-points, spin-polarised): 2.0 min on 16 vCPUs (Intel Xeon).", "r²SCAN single point with density of states (8 atoms, 128 k-points, 1,024-point k-mesh for the density of states, spin-polarised): 68 s on 16 vCPUs (Intel Xeon).", "r²SCAN+SOC single point with density of states (8 atoms, 128 k-points, 1,024-point k-mesh for the density of states): 4.8 min on 16 vCPUs (Intel Xeon).", "Together these used 25 vCPU-hours."]}}